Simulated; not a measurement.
{"formula": "Sr2Pd6As3", "space_group": "P-62m", "property": "Bader charges", "method": {"name": "r²SCAN, with Bader's analysis of the density", "program": "our DFT code", "known_error": "In our tests on over 100 crystals, our DFT code's and VASP's mean charges of an element differed by 0.01 e in the median, and by about 0.3 e at most, in perchlorates, where our DFT code's match a calculation with all the electrons."}, "notes": ["A Bader charge is not an oxidation state: in a salt it's usually smaller, and in an alloy it also counts how the atoms share the space.", "Our own script averages the atoms' charges, and gives any maximum of the density on a bond between two like atoms of a non-metal or metalloid to those atoms.", "Electrons between the atoms, as in an electride, count as an atom's unless the density has a maximum there."], "structure": {"cell": {"a": 7.489, "c": 4.403}, "sites": [["Sr", "2c", "1/3", "2/3", 0], ["Pd", "3f", 0.2083, 0, 0], ["Pd", "3g", 0.7064, 0, 0.5], ["As", "3g", 0.3653, 0, 0.5]], "relaxed_in": "r²SCAN", "starting_structure": "a calculated one from the Alexandria database"}, "values": {"mean_charges_e": {"Sr": 1.42, "Pd": -0.29, "As": -0.36}, "mean_basin_volumes_Å3": {"Sr": 17.6, "Pd": 19.7, "As": 20.2}}, "ground_state": {"method": "r²SCAN", "program": "our DFT code", "energy_above_hull_meV_per_atom": 11, "magnetic_order": "none"}, "run_times": {"this_property": ["Our DFT code, r²SCAN single point with Bader charges (11 atoms, 539 k-points): 31 s on 4 vCPUs (AMD EPYC)."]}}